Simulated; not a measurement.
{"formula": "KMnCl3", "space_group": "Pnma", "property": "orbital make-up of the electronic states", "method": {"name": "r²SCAN+U (U = 1.7 eV on Mn), with Löwdin's projections of the states", "program": "our DFT code", "known_error": "In our tests on eleven compounds of Cr to Ni, VASP's U, which acts on other orbitals than our DFT code's, gave the d states 1 to 9 points more of the valence edge, in one made the lowest empty state another band's, and moved the d states' centre up by up to 0.4 eV and the anion's p down by up to 0.6 in the five where those were compared, while another choice of orbitals often changes a share by 10 to 60% of itself."}, "notes": ["Our DFT code projects the states on free atoms' orbitals, made orthogonal by Löwdin's method, and our own script averages over energy, so counts and shares are approximate.", "A shell's centre is the mean energy of the middle 80% of its filled states, over all its element's atoms, and its marks are the means around their 10% and 90% points. Its count includes its share of the bonds, so a formally empty shell has one too.", "Energies are from the valence-band top, and states are counted down to −12 eV, or −17 for K 3p and Cl 3p. A shell may have gaps between its marks, so its centre is a mean and needn't be a level. Weight in a distant band can pull a mark far out, and the centre too.", "The U lowers the filled states of the shell that it acts on and raises the empty ones, so these figures depend on its size.", "The shares of the highest filled and the lowest empty state are means over any states that are degenerate with them. Those within 0.3 eV can differ, since a flatter band nearby can outweigh that state.", "The rest of the states lies in shells that aren't named, such as most elements' outer s, or in no orbital, as between the atoms. Most metals' empty p shells aren't projected on, so their neighbours' counts and shares take in part of that weight.", "The remaining notes are on the crystal's structure and ground state.", "In our tests on five chlorides and bromides, the gap in r²SCAN with a U was up to 1.5 eV too narrow.", "r²SCAN+U can choose the wrong magnetic order, or give one to a crystal that really has none."], "caution": "The crystal's structure or ground state is in some doubt; see the notes after the results.", "structure": {"cell": {"a": 7.136, "b": 9.994, "c": 6.98}, "sites": [["K", "4c", 0.0546, 0.25, 0.4852], ["Mn", "4a", 0, 0, 0], ["Cl", "4c", 0.4917, 0.25, 0.5687], ["Cl", "8d", 0.2068, 0.5349, 0.7055]], "relaxed_in": "r²SCAN+U (U = 1.7 eV on Mn)", "starting_structure": "a calculated one from the Materials Project"}, "values": {"filled_shells": {"K 3p": {"electrons_per_atom": 6.0, "centre_eV": -11.58, "lower_mark_eV": -11.6, "upper_mark_eV": -11.5}, "Mn 3d": {"electrons_per_atom": 5.2, "centre_eV": -2.43, "lower_mark_eV": -3.7, "upper_mark_eV": -0.4}, "Cl 3p": {"electrons_per_atom": 5.7, "centre_eV": -1.7, "lower_mark_eV": -3.5, "upper_mark_eV": -0.6}}, "shares_within_0.3_eV_of_the_valence_band_top_percent": {"Cl 3p": 63, "Mn 3d": 34, "the rest": 2}, "shares_within_0.3_eV_of_the_conduction_band_bottom_percent": {"Mn 3d": 77, "Cl 3p": 2, "the rest": 21}, "shares_of_the_highest_filled_state_percent": {"Cl 3p": 68, "Mn 3d": 31, "the rest": 2}, "shares_of_the_lowest_empty_state_percent": {"Mn 3d": 69, "Cl 3p": 1, "the rest": 30}}, "ground_state": {"method": "r²SCAN+U", "program": "our DFT code", "energy_above_hull_meV_per_atom": 5, "magnetic_order": "antiferromagnetic"}, "notes_on_the_results": {"notes": ["The highest energy at which K 3p holds most of the states is −11.49 eV, and the next band begins 6.90 eV above that.", "The remaining notes are on the crystal's structure and ground state.", "The crystal lies 5 meV per atom above another structure of this formula, one from the Materials Project in space group Pnma too but with its atoms arranged differently."]}, "run_times": {"this_property": ["Our DFT code, r²SCAN+U single point with density of states (20 atoms, 48 k-points, 384-point k-mesh for the density of states, spin-polarised): 2.5 min on 16 vCPUs (AMD EPYC)."]}}